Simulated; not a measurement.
{"material": "amorphous Dy₀.₈Si₀.₂O₁.₆ on InP", "family": "amorphous insulators on silicon, germanium and other cubic channels", "design": {"channel": "InP", "host": "Dy", "guest": "Si", "share": 0.2, "nitrogen": 0}, "what": "one cell of amorphous Dy₀.₈Si₀.₂O₁.₆", "formula": "Dy32O64Si8", "method": "Quenched from the melt with the learned potential PET-MAD, which also gave the vibrations, and relaxed with its cell in r²SCAN (our DFT code). The gap with vibrations is from one snapshot, so its difference from the gap at rest is noisy. A gap is at Γ. It passes over one filled level for every 20 anions, and up to as many empty ones that are spread over fewer than ten atoms. The optical permittivity is from r²SCAN in VASP.", "check_against_measurements": {"summary": "This method failed its check, against internal photoemission from one group on 12 channels and photoemission from seven groups on silicon. Between channels, a change in the insulator's conduction edge over the channel's valence edge was 0.68 eV off (root mean square), where 0.5 was allowed and predicting no change gives 0.70. A change of insulator was 0.69 eV off for electrons, against 0.64, and 0.87 for holes, against 0.92. Without silica, both were about twice as far off as predicting no change. Against internal photoemission, the conduction edges of insulators other than silica lay 0.5 eV too low on silicon, on average, and 0.5 eV too high on germanium. Barriers for holes were 0.7 eV too high on average, and Al₂O₃'s and HfO₂'s on silicon 0.9 to 2.3 eV too high. Nine of the alloy channels weren't compared, SiGe among them. The channel's gap, which the barrier for electrons subtracts, is unchecked, as are the density, the permittivity and the bonds.", "properties": {}}, "known_limit": "Where our DFT code holds a lanthanide's 4f shell in the core, it uses pslibrary's PAW files with an added f projector. That projector was set by agreement with VASP, so a repeat in VASP isn't wholly independent.", "caveats": ["The learned potential treated Dy as Y. DFT has Dy with its 4f shell in the core, so the edges leave out any 4f levels.", "By our own rule, a cell is partly crystallised if its cations' strongest Bragg peak is over half a perfect crystal's. Glassy ones have 0.15 to 0.4 of it, and some lie between.", "The hybrid's gaps of these glasses can miss those of real films by about 2 eV either way. Silica's is 9.9 eV against a measured 8.9 (Afanas'ev and Stesmans, 2000)."], "quench_ps": 13.8, "partly_crystallised": false, "density_g_cm3": 7.232, "optical_permittivity_zz": 3.524, "gap_ev": {"r2scan": 4.184, "hse06": 5.208, "dielectric_dependent_pbe0": 6.248, "dielectric_dependent_pbe0_with_vibrations": 5.936}, "cations": {"Dy": {"anions_around": 6.375, "median_bond_angstrom": 2.294}, "Si": {"anions_around": 4.0, "median_bond_angstrom": 1.634}}, "largest_force_left_ev_angstrom": 0.033, "structure_from_learned_potential": {"lattice_angstrom": [[11.424, 0.0, 0.0], [0.0, 11.424, 0.0], [0.0, 0.0, 11.424]], "sites_fractional": [["O", 0.6898, 0.6324, 0.3672], ["Dy", 0.8477, 0.9346, 0.9888], ["Dy", 0.2417, 0.7184, 0.9598], ["Dy", 0.6371, 0.4624, 0.2507], ["O", 0.247, 0.2577, 0.5225], ["O", 0.8449, 0.6455, 0.8174], ["O", 0.3762, 0.0777, 0.179], ["Dy", 0.1801, 0.5472, 0.2303], ["Dy", 0.5036, 0.9762, 0.0772], ["Si", 0.511, 0.8775, 0.4126], ["O", 0.7765, 0.1117, 0.9226], ["O", 0.0905, 0.619, 0.9116], ["Dy", 0.8889, 0.2195, 0.7943], ["Dy", 0.7242, 0.1882, 0.092], ["O", 0.1818, 0.0308, 0.4942], ["O", 0.151, 0.7228, 0.1527], ["O", 0.8807, 0.8722, 0.801], ["O", 0.6394, 0.0351, 0.2197], ["Dy", 0.0731, 0.2038, 0.5683], ["O", 0.9859, 0.913, 0.4445], ["Dy", 0.8162, 0.9696, 0.5466], ["Dy", 0.3879, 0.4645, 0.7868], ["O", 0.8534, 0.4488, 0.3496], ["O", 0.4658, 0.2472, 0.7277], ["O", 0.9544, 0.6475, 0.3243], ["Si", 0.7694, 0.0061, 0.2751], ["O", 0.1542, 0.1863, 0.1376], ["Si", 0.8986, 0.5394, 0.2489], ["O", 0.284, 0.1662, 0.938], ["Dy", 0.1914, 0.6578, 0.5601], ["O", 0.3856, 0.5842, 0.9743], ["O", 0.8155, 0.768, 0.6055], ["Dy", 0.9298, 0.612, 0.9976], ["O", 0.8527, 0.0465, 0.1661], ["O", 0.5115, 0.8319, 0.2769], ["O", 0.2328, 0.5358, 0.4156], ["O", 0.1823, 0.8009, 0.411], ["Dy", 0.5604, 0.6997, 0.9229], ["O", 0.7123, 0.2904, 0.7503], ["O", 0.8809, 0.2888, 0.1378], ["O", 0.7166, 0.509, 0.5975], ["Si", 0.195, 0.2172, 0.8404], ["Dy", 0.8615, 0.6034, 0.5005], ["O", 0.2356, 0.9075, 0.8646], ["Si", 0.4386, 0.5571, 0.106], ["O", 0.0395, 0.2191, 0.3818], ["Dy", 0.352, 0.3905, 0.4442], ["O", 0.6688, 0.0288, 0.681], ["O", 0.1222, 0.8436, 0.6242], ["Dy", 0.3482, 0.2689, 0.0989], ["O", 0.5337, 0.4498, 0.4025], ["O", 0.9127, 0.4281, 0.8996], ["Dy", 0.3033, 0.8183, 0.2466], ["O", 0.2477, 0.5759, 0.722], ["O", 0.4271, 0.9937, 0.4193], ["O", 0.1894, 0.1296, 0.7271], ["O", 0.6525, 0.8449, 0.0335], ["O", 0.4762, 0.9812, 0.88], ["O", 0.3489, 0.2701, 0.2941], ["Dy", 0.357, 0.1229, 0.5948], ["O", 0.6653, 0.772, 0.7744], ["O", 0.8003, 0.8726, 0.3047], ["O", 0.6665, 0.2745, 0.2618], ["O", 0.3814, 0.9524, 0.6831], ["O", 0.579, 0.5273, 0.8403], ["Dy", 0.5924, 0.1404, 0.8287], ["Dy", 0.5655, 0.6017, 0.506], ["Dy", 0.0045, 0.8312, 0.2529], ["Dy", 0.5601, 0.8818, 0.6585], ["O", 0.9829, 0.3339, 0.6717], ["O", 0.4912, 0.2188, 0.4913], ["Dy", 0.696, 0.7454, 0.202], ["Si", 0.3696, 0.9086, 0.8177], ["O", 0.8903, 0.7777, 0.0963], ["Dy", 0.073, 0.4851, 0.7623], ["O", 0.3422, 0.8609, 0.0656], ["Dy", 0.5089, 0.1548, 0.3174], ["O", 0.7909, 0.0884, 0.3909], ["O", 0.4117, 0.7716, 0.8226], ["O", 0.0321, 0.9672, 0.9613], ["Dy", 0.7492, 0.4764, 0.7868], ["Si", 0.1195, 0.9027, 0.4932], ["O", 0.7914, 0.5675, 0.1592], ["Dy", 0.2005, 0.1333, 0.3143], ["O", 0.6345, 0.9075, 0.4772], ["O", 0.1561, 0.9561, 0.2295], ["O", 0.0013, 0.4992, 0.1589], ["O", 0.3585, 0.6204, 0.2039], ["O", 0.475, 0.4225, 0.1306], ["O", 0.0225, 0.5838, 0.5997], ["Dy", 0.0644, 0.959, 0.7713], ["O", 0.5675, 0.6219, 0.1103], ["O", 0.4529, 0.4711, 0.6103], ["O", 0.9444, 0.0782, 0.6621], ["Dy", 0.5875, 0.3314, 0.6], ["Dy", 0.8704, 0.2569, 0.3193], ["Dy", 0.1947, 0.0178, 0.0477], ["O", 0.2237, 0.3539, 0.8114], ["O", 0.061, 0.215, 0.8943], ["O", 0.548, 0.1713, 0.0202], ["Si", 0.8064, 0.7641, 0.7484], ["O", 0.2179, 0.4143, 0.1019], ["O", 0.464, 0.7716, 0.502], ["Dy", 0.0479, 0.3256, 0.0584]]}, "structure_after_r2scan": {"lattice_angstrom": [[11.305, -0.006, -0.069], [-0.006, 11.436, -0.205], [-0.069, -0.205, 11.456]], "sites_fractional": [["O", 0.6929, 0.6324, 0.3699], ["Dy", 0.844, 0.9334, 0.9917], ["Dy", 0.25, 0.718, 0.9663], ["Dy", 0.6357, 0.4663, 0.2485], ["O", 0.2446, 0.2559, 0.5266], ["O", 0.8376, 0.6538, 0.8278], ["O", 0.3745, 0.0775, 0.1838], ["Dy", 0.1839, 0.5513, 0.2283], ["Dy", 0.5031, 0.9755, 0.0766], ["Si", 0.513, 0.878, 0.4123], ["O", 0.7694, 0.107, 0.9281], ["O", 0.0963, 0.6314, 0.8962], ["Dy", 0.8814, 0.2007, 0.7926], ["Dy", 0.721, 0.1888, 0.097], ["O", 0.1854, 0.0293, 0.495], ["O", 0.1441, 0.724, 0.1475], ["O", 0.8785, 0.8762, 0.802], ["O", 0.6385, 0.037, 0.2202], ["Dy", 0.0697, 0.1997, 0.5723], ["O", 0.9884, 0.9122, 0.4453], ["Dy", 0.8201, 0.9638, 0.5387], ["Dy", 0.3923, 0.4525, 0.7828], ["O", 0.8584, 0.4501, 0.3444], ["O", 0.4622, 0.2545, 0.7342], ["O", 0.9558, 0.6507, 0.3252], ["Si", 0.769, 0.0112, 0.2789], ["O", 0.1515, 0.1897, 0.1411], ["Si", 0.9007, 0.541, 0.2463], ["O", 0.2815, 0.1631, 0.9411], ["Dy", 0.1846, 0.6528, 0.5594], ["O", 0.3913, 0.5771, 0.9607], ["O", 0.8145, 0.7639, 0.6068], ["Dy", 0.9441, 0.6193, 0.999], ["O", 0.8528, 0.0545, 0.1735], ["O", 0.5128, 0.8323, 0.2758], ["O", 0.229, 0.5342, 0.4126], ["O", 0.1839, 0.7984, 0.4076], ["Dy", 0.5661, 0.6942, 0.9149], ["O", 0.7115, 0.2888, 0.7663], ["O", 0.8788, 0.2932, 0.1361], ["O", 0.7229, 0.4975, 0.5926], ["Si", 0.193, 0.2119, 0.8423], ["Dy", 0.86, 0.5997, 0.497], ["O", 0.2352, 0.9064, 0.8663], ["Si", 0.4405, 0.5569, 0.0949], ["O", 0.0373, 0.2158, 0.3877], ["Dy", 0.3499, 0.3927, 0.4522], ["O", 0.667, 0.0407, 0.684], ["O", 0.1243, 0.8425, 0.6224], ["Dy", 0.3478, 0.2679, 0.1033], ["O", 0.5119, 0.4738, 0.3831], ["O", 0.928, 0.44, 0.9049], ["Dy", 0.3039, 0.8255, 0.2474], ["O", 0.2515, 0.553, 0.7019], ["O", 0.4268, 0.9936, 0.4216], ["O", 0.1904, 0.1249, 0.7259], ["O", 0.6515, 0.8429, 0.0336], ["O", 0.4766, 0.98, 0.8812], ["O", 0.3487, 0.2723, 0.2984], ["Dy", 0.3556, 0.1199, 0.5924], ["O", 0.6609, 0.7776, 0.7698], ["O", 0.8003, 0.8789, 0.308], ["O", 0.6638, 0.2779, 0.2682], ["O", 0.3804, 0.9505, 0.6845], ["O", 0.5902, 0.5218, 0.8295], ["Dy", 0.5851, 0.1439, 0.8365], ["Dy", 0.5671, 0.6003, 0.508], ["Dy", 0.0049, 0.8313, 0.2547], ["Dy", 0.5625, 0.8892, 0.6563], ["O", 0.9694, 0.3269, 0.6781], ["O", 0.4906, 0.2225, 0.495], ["Dy", 0.6991, 0.7456, 0.1995], ["Si", 0.369, 0.9054, 0.8171], ["O", 0.8851, 0.7817, 0.1013], ["Dy", 0.077, 0.4807, 0.7611], ["O", 0.3395, 0.8661, 0.0679], ["Dy", 0.5081, 0.1565, 0.3204], ["O", 0.7899, 0.0947, 0.3965], ["O", 0.4093, 0.7684, 0.8252], ["O", 0.0293, 0.9637, 0.9647], ["Dy", 0.7668, 0.4738, 0.7827], ["Si", 0.124, 0.9007, 0.4935], ["O", 0.7918, 0.5688, 0.1583], ["Dy", 0.1993, 0.1369, 0.3164], ["O", 0.6369, 0.9142, 0.4772], ["O", 0.1557, 0.9587, 0.2312], ["O", 0.0047, 0.5017, 0.1564], ["O", 0.3533, 0.6314, 0.1806], ["O", 0.4738, 0.4241, 0.1247], ["O", 0.0183, 0.5783, 0.6035], ["Dy", 0.0645, 0.9551, 0.7742], ["O", 0.5701, 0.6213, 0.1029], ["O", 0.4648, 0.4642, 0.6077], ["O", 0.945, 0.0701, 0.6607], ["Dy", 0.5944, 0.3255, 0.6117], ["Dy", 0.8713, 0.258, 0.3173], ["Dy", 0.1929, 0.0183, 0.0505], ["O", 0.2201, 0.3486, 0.8179], ["O", 0.0561, 0.2043, 0.892], ["O", 0.5406, 0.1731, 0.0272], ["Si", 0.8037, 0.7659, 0.7495], ["O", 0.2179, 0.4151, 0.0992], ["O", 0.4708, 0.7735, 0.5002], ["Dy", 0.0457, 0.327, 0.0534]]}, "run_times": ["r²SCAN and HSE06 on the channel's crystal in our DFT code (8 atoms): 28 s on 16 vCPUs (AMD EPYC).", "melt, quench and vibrations of the glass with PET-MAD, 6 runs (104 atoms): 2,718 to 3,386 s each on 4 vCPUs (AMD EPYC).", "r²SCAN relaxation of the glass in our DFT code, 6 runs (104 atoms): 102 to 587 s each on 16 vCPUs (AMD EPYC, Intel Xeon).", "levels of the glass in our DFT code, once with HSE06 and twice with dielectric-dependent PBE0, 6 runs (104 atoms): 257 to 673 s each on 16 vCPUs (AMD EPYC, Intel Xeon).", "melt and quench of the insulator on the channel with PET-MAD, 10 runs (243 atoms): 909 to 1,371 s each on 16 vCPUs (AMD EPYC, Intel Xeon).", "r²SCAN relaxation of the stack in our DFT code, 10 runs (243 atoms): 251 to 944 s each on 16 vCPUs (AMD EPYC, Intel Xeon)."]}